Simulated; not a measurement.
{"formula": "C10H10AgBF4N4S", "space_group": "P2_12_12", "property": "orbital make-up of the electronic states", "method": {"name": "r²SCAN+rVV10, with Löwdin's projections of the states", "program": "our DFT code", "known_error": "In our tests on 61 crystals, our DFT code and VASP agreed within 0.05 eV on a centre and 1 point on a share nine times in ten, but another choice of orbitals often changes a share by 10 to 60% of itself, and typically moves a centre by 0.1 eV, or by 0.3 for an early metal's d and 0.7 for a metal's p."}, "notes": ["Our DFT code projects the states on free atoms' orbitals, made orthogonal by Löwdin's method, and our own script averages over energy, so counts and shares are approximate.", "A shell's centre is the mean energy of the middle 80% of its filled states, over all its element's atoms, and its marks are the means around their 10% and 90% points. Its count includes its share of the bonds, so a formally empty shell has one too.", "Energies are from the valence-band top, and states are counted down to −12 eV. A shell may have gaps between its marks, so its centre is a mean and needn't be a level. Weight in a distant band can pull a mark far out, and the centre too.", "The shares of the highest filled and the lowest empty state are means over any states that are degenerate with them. Those within 0.3 eV can differ, since a flatter band nearby can outweigh that state.", "The rest of the states lies in shells that aren't named, such as most elements' outer s, or in no orbital, as between the atoms. Most metals' empty p shells aren't projected on, so their neighbours' counts and shares take in part of that weight.", "The remaining notes are on the crystal's structure and ground state.", "r²SCAN+rVV10 puts Cu's and Ag's filled d levels too high, so such a compound's gap is typically 0.6 to 1.1 eV too narrow, and can close."], "caution": "Some of these results are doubtful; see the notes after them.", "values": {"filled_shells": {"Ag 4d": {"electrons_per_atom": 9.9, "centre_eV": -1.48, "lower_mark_eV": -3.5, "upper_mark_eV": -0.2}, "B 2p": {"electrons_per_atom": 0.8, "centre_eV": -6.48, "lower_mark_eV": -6.8, "upper_mark_eV": -5.4}, "C 2p": {"electrons_per_atom": 2.6, "centre_eV": -5.54, "lower_mark_eV": -9.5, "upper_mark_eV": -2.0}, "N 2p": {"electrons_per_atom": 3.6, "centre_eV": -4.62, "lower_mark_eV": -9.9, "upper_mark_eV": -1.1}, "H 1s": {"electrons_per_atom": 0.7, "centre_eV": -6.08, "lower_mark_eV": -10.0, "upper_mark_eV": -3.1}, "S 3p": {"electrons_per_atom": 3.9, "centre_eV": -2.17, "lower_mark_eV": -6.2, "upper_mark_eV": -0.1}, "F 2p": {"electrons_per_atom": 5.6, "centre_eV": -4.25, "lower_mark_eV": -7.1, "upper_mark_eV": -2.7}}, "shares_within_0.3_eV_of_the_valence_band_top_percent": {"Ag 4d": 34, "S 3p": 27, "N 2p": 23, "C 2p": 7, "H 1s": 2, "the rest": 7}, "shares_within_0.3_eV_of_the_conduction_band_bottom_percent": {"C 2p": 58, "N 2p": 29, "S 3p": 5, "H 1s": 1, "Ag 4d": 1, "the rest": 5}, "shares_of_the_highest_filled_state_percent": {"Ag 4d": 37, "N 2p": 28, "S 3p": 19, "C 2p": 8, "H 1s": 2, "the rest": 6}, "shares_of_the_lowest_empty_state_percent": {"C 2p": 56, "N 2p": 31, "S 3p": 5, "Ag 4d": 1, "H 1s": 1, "the rest": 6}}, "structure": {"cell": {"a": 7.498, "b": 8.488, "c": 10.007}, "sites": [["Ag", "2a", 0, 0, 0.0134], ["B", "2b", 0, 0.5, 0.2803], ["C", "4c", 0.0353, 0.2201, 0.744], ["C", "4c", 0.123, 0.3313, 0.6677], ["C", "4c", 0.1732, 0.0682, 0.3381], ["C", "4c", 0.1631, 0.319, 0.9322], ["C", "4c", 0.2323, 0.4387, 0.7337], ["N", "4c", 0.0546, 0.2139, 0.8773], ["N", "4c", 0.2473, 0.9306, 0.1331], ["H", "4c", 0.0555, 0.8642, 0.6994], ["H", "4c", 0.106, 0.3375, 0.5602], ["H", "4c", 0.1195, 0.1551, 0.2684], ["H", "4c", 0.179, 0.3151, 0.0398], ["H", "4c", 0.2349, 0.6277, 0.5938], ["S", "2a", 0, 0, 0.4503], ["F", "4c", 0.0393, 0.6304, 0.1993], ["F", "4c", 0.1481, 0.4654, 0.3614]], "relaxed_in": "r²SCAN+rVV10", "starting_structure": "a measured one from the Crystallography Open Database"}, "ground_state": {"method": "r²SCAN+rVV10", "program": "our DFT code", "energy_above_hull_meV_per_atom": 227, "magnetic_order": "none"}, "notes_on_the_results": {"notes": ["What a shell has below the lowest energy that is counted, as in the 2s bands of N, O and F, is left out, so its count can be short. That limit may run through a band here, so the marks and centres of H 1s may depend on it."]}, "run_times": {"this_property": ["Our DFT code, r²SCAN+rVV10 single point with density of states (62 atoms, 36 k-points, 336-point k-mesh for the density of states): 2.8 min on 16 vCPUs (AMD EPYC)."]}}